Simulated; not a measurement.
{"formula": "C32H36FeN4", "space_group": "P-1", "property": "effective masses", "method": {"name": "r²SCAN+rVV10 without spin–orbit coupling or phonons, as the bare bands' conductivity masses, averaged over each edge's carriers at 300 K", "program": "The DFT code and BoltzTraP2 26.3.1"}, "notes": ["A carrier's mass is the harmonic mean over directions.", "The distance to the next band is the least at one k-point, among the states within 0.1 eV of the edge.", "A density-of-states mass is that of one band with both spins which would hold as many carriers.", "The moments are held in their order, which a real crystal may have lost at 300 K. Another order, even of nearly the same energy, can halve or double a heavy mass.", "Values are capped at 50 mₑ. A heavier mass is only rough, and the interpolation's noise can make it far too light.", "Coordinates of k are in the reciprocal axes of the conventional cell.", "The remaining notes are on the crystal's structure and ground state.", "Without a U, the gap in r²SCAN+rVV10 of a compound with moments on an open d shell can be several times too narrow.", "r²SCAN+rVV10 can choose the wrong magnetic order, or give one to a crystal that really has none."], "caution": "Some of these results are doubtful; see the notes after them.", "structure": {"cell": {"a": 5.098, "b": 9.89, "c": 12.215, "alpha": 79.97, "beta": 85.35, "gamma": 88.63}, "sites": [["N", "2i", 0.1473, 0.0397, 0.8476], ["N", "2i", 0.2268, 0.117, 0.0586], ["H", "2i", 0.0201, 0.4463, 0.7058], ["H", "2i", 0.0337, 0.3151, 0.5676], ["H", "2i", 0.1021, 0.3862, 0.8434], ["H", "2i", 0.0843, 0.9625, 0.596], ["H", "2i", 0.1456, 0.4856, 0.1826], ["H", "2i", 0.0982, 0.6672, 0.921], ["H", "2i", 0.1506, 0.4431, 0.456], ["H", "2i", 0.1362, 0.2706, 0.4376], ["H", "2i", 0.1952, 0.6792, 0.7162], ["H", "2i", 0.275, 0.6929, 0.0843], ["H", "2i", 0.2774, 0.8519, 0.4066], ["H", "2i", 0.3357, 0.5379, 0.9467], ["H", "2i", 0.3496, 0.2238, 0.2933], ["H", "2i", 0.3311, 0.7569, 0.2506], ["H", "2i", 0.3994, 0.6478, 0.5364], ["H", "2i", 0.4395, 0.5513, 0.7408], ["H", "2i", 0.4852, 0.3716, 0.5994], ["H", "2i", 0.5003, 0.893, 0.4979], ["Fe", "1a", 0, 0, 0], ["C", "2i", 0.0257, 0.9704, 0.7781], ["C", "2i", 0.0448, 0.4775, 0.7858], ["C", "2i", 0.1415, 0.0033, 0.667], ["C", "2i", 0.1768, 0.1154, 0.1709], ["C", "2i", 0.1795, 0.3373, 0.4964], ["C", "2i", 0.2511, 0.5883, 0.7751], ["C", "2i", 0.2873, 0.6301, 0.8872], ["C", "2i", 0.3398, 0.0939, 0.6686], ["C", "2i", 0.3474, 0.2059, 0.2088], ["C", "2i", 0.3432, 0.1156, 0.7833], ["C", "2i", 0.4316, 0.2055, 0.0238], ["C", "2i", 0.4366, 0.7628, 0.0818], ["C", "2i", 0.4573, 0.3133, 0.5329], ["C", "2i", 0.4735, 0.8005, 0.1836], ["C", "2i", 0.4824, 0.8395, 0.4276], ["C", "2i", 0.5062, 0.2642, 0.1178]], "relaxed_in": "r²SCAN+rVV10", "starting_structure": "a measured one from the Crystallography Open Database"}, "values": {"electron_mass_mₑ": 4.5, "electron_masses_by_direction_mₑ": {"at 5° from a": 1.8, "at 8° from b": 11, "at 5° from the normal to the ab plane": 36}, "electron_density_of_states_mass_mₑ": 3.9, "effective_density_of_conduction_states_at_300_K_per_cm3": 1.9e+20, "conduction_bottom_at": "zone-boundary point k = (0.5, 0, 0.5)", "distance_to_the_next_conduction_band_of_its_spin_eV": 0.91, "distance_to_the_conduction_bottom_of_the_other_spin_eV": 0.0, "hole_mass_mₑ": 49, "hole_masses_by_direction_mₑ": {"at 5° from a": 21, "at 17° from [011]": "over 50", "at 4° from [01−1]": "over 50"}, "hole_density_of_states_mass_mₑ": 11, "effective_density_of_valence_states_at_300_K_per_cm3": 9.1e+20, "valence_top_at": "near k = (0.21, 0.42, 0.15)", "distance_to_the_next_valence_band_of_its_spin_eV": 0.01, "distance_to_the_valence_top_of_the_other_spin_eV": 0.7}, "ground_state": {"method": "r²SCAN+rVV10", "program": "dft", "energy_above_hull_meV_per_atom": 121, "magnetic_order": "ferromagnetic", "kind_of_order_is_decided_in_this_method": false}, "notes_on_the_results": {"notes": ["Holes, whose edge lies at a point near k = (0.21, 0.42, 0.15): 21.2 mₑ at 5° from a, 130 at 17° from [011] and 170 at 4° from [01−1], with a harmonic mean of 49.3. Their density-of-states mass, that of one band with both spins which would hold as many carriers as all their valleys do, is 11.0 mₑ. At the edge's own wavevector, the next band of its spin lies 0.05 eV lower. Among the states within 0.1 eV of the edge, that vertical distance falls to about 0.01 eV. The other spin's edge lies about 0.70 eV lower.", "The gap of these bands, 0.60 eV, is well under HSE06's, 1.44, but HSE06 can overstate the gaps of such compounds, so either may be the nearer.", "The remaining notes are on the crystal's structure and ground state.", "The magnetic order is undecided, since the lowest states are too close to rank with confidence."], "on_the_method": {"known_error": "We have no test on magnets or on crystals of molecules or on bands as narrow as its electrons' and holes', whose masses depend strongly on the functional, and whose real carriers often hop as small polarons."}}, "run_times": {"this_property": ["r²SCAN+rVV10 single point with band energies, 5 runs (73 atoms, 72 k-points, spin-polarised): from 52 s (bands at 50 k-points) to 6.8 min (bands at 187 k-points) on 16 vCPUs, summing to 14 min.", "BoltzTraP2, band interpolation and Boltzmann transport (73 atoms, 4 bands, 197 irreducible k-points): 2 s on 4 vCPUs (Intel Xeon).", "Together these used 3.7 vCPU-hours."]}}